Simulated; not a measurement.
{"formula": "NiRhNbO6", "space_group": "P4_2nm", "property": "refractive index and optical absorption", "method": {"name": "r²SCAN+U by independent particles, moved to HSE06's gap, without excitons, local fields, phonons or spin–orbit coupling", "program": "dft", "known_error": "We have no test on magnets, and in our tests on 54 other crystals with direct gaps over 1.2 eV, it missed the refractive index measured below the gap by 3% on average."}, "notes": ["The onsets share the error of HSE06's gap. In our tests on 44 magnetic insulators of 3d metals, HSE06 missed the measured gap, mostly an edge of absorption, by 0.7 eV on average, and was usually too wide.", "The remaining notes are on the crystal's structure and ground state.", "r²SCAN+U can choose the wrong magnetic order, or give one to a crystal that really has none."], "caution": "Some of these results are doubtful; see the notes after them.", "values": {"refractive_index_at_long_wavelengths": 3.58, "electronic_permittivity": 12.8, "refractive_index_at_589_nm": 2.67, "refractive_index_at_589_nm_by_polarisation": {"across c": 2.6, "along c": 3.15}, "birefringence_at_long_wavelengths": 0.303, "birefringence_at_589_nm": 0.546, "abbe_number": null, "onset_of_direct_absorption_at_1_per_μm_eV": 1.15, "onset_above_band_gap_eV": 0.0, "onset_of_direct_absorption_at_10_per_μm_eV": 1.19, "direct_absorption_at_589_nm_per_μm": 45, "efficiency_of_an_ideal_solar_cell_0.5_μm_thick_by_direct_absorption_percent": 33.4}, "structure": {"cell": {"a": 4.615, "c": 9.117}, "sites": [["Ni", "2a", 0, 0, 0], ["Rh", "2a", 0, 0, 0.3346], ["Nb", "2a", 0, 0, 0.6653], ["O", "4c", 0.1947, 0.1947, 0.5015], ["O", "4c", 0.1969, 0.1969, 0.1721], ["O", "4c", 0.2075, 0.2075, 0.8285]], "relaxed_in": "r²SCAN+U (U = 2.4 eV on Ni)", "starting_structure": "a calculated one from the Alexandria database"}, "ground_state": {"method": "r²SCAN+U", "program": "dft", "energy_above_hull_meV_per_atom": 89, "magnetic_order": "antiferromagnetic"}, "notes_on_the_results": {"notes": ["Every transition is moved up by 0.77 eV, which makes the least direct gap 1.15 eV, as in HSE06. That is also its band gap.", "The transition across r²SCAN+U's least direct gap is weak: its Kane energy 2|p|²/m is 0.02 eV, as a mean over polarisations. No transition at that point up to 3.0 eV higher has a mean Kane energy of 1 eV. But absorption is strong just above that gap, so the transition across the least direct gap doesn't describe the edge.", "Up to 8 eV, the mean ε₂, smoothed, has peaks of 16 at 1.6 eV and 8.6 at 5.3 eV.", "Light of 589 nm lies above the direct gap, so the index there is the real part of a complex one, which we haven't tested and which can change fast with the wavelength. The mean index doesn't rise from 656 nm to 486, where it is 3.66 and 2.39, so it has no Abbe number.", "Sunlight (AM1.5G) offers 42.3 mA/cm² above the band gap of 1.15 eV, of which a film 500 nm thick on a mirror, with no reflection at its front, absorbs 42.2. With only the radiative loss of a perfect absorber with that gap, a film's efficiency would be 33.4%. That is as uncertain as the absorption near the edge.", "The shift exceeds the gap that it corrects, so the strength of the absorption near the edge is uncertain. Where that absorption is strong, the index is uncertain too, even at long wavelengths. In a magnet one shift for all transitions is crude, and those within an ion's own shell, which colour many such crystals, are missing.", "HSE06 can hold up moments and open a false gap in a compound of a 4d or 5d metal that is really a metal, as many ruthenates and molybdates are.", "The remaining notes are on the crystal's structure and ground state.", "The crystal has moments on Rh, which has no U, and in our tests on such compounds the gap in r²SCAN+U was typically a third of HSE06's.", "The ground state leaves out spin–orbit coupling, which is strong on Rh, and can change or remove the moments, and with them the order and any gap."]}, "run_times": {"this_property": ["HSE06 single point with band energies (36 atoms, 32 k-points, bands at 5 k-points, spin-polarised): 2.1 min on 32 vCPUs (AMD EPYC).", "r²SCAN+U single point with independent-particle optics, 2 runs (36 atoms, 100 k-points, spin-polarised): 58 s (1 k-point for the optics, 101 empty bands) and 26 min (152 empty bands) on 16 vCPUs (AMD EPYC).", "Together these used 8.2 vCPU-hours."]}}